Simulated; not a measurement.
{"series": "Dopants on 6.25% of the S sites of 2H-WS₂ (2.3×10²¹ cm⁻³)", "what_changes": "the dopant", "about": "These values are gathered from the members' own records, and the series may have further members that aren't given here. A pair of members is compared in the methods that have both. The methods disagree on it if two put it in opposite orders, each by more than any stated margin, and it's otherwise too close to tell if one is within that margin. Signs are counted likewise. A percentage is null where the mean size is within the margin. Agreement between methods doesn't show that they're right.", "quantities": [{"quantity": "free electrons for each dopant, with holes negative", "methods_and_checks": ["Plane-wave PAW calculations in VASP 6.6.1 (our patched build) of ordered supercells with the undoped lattice, on r²SCAN's structures (with rVV10 in a layered host), with no spin–orbit coupling. Our own script unfolds their bands onto the host's."], "members": [{"member": "N", "note": "In HSE06, r²SCAN, TASK and LAK its carriers are neither clearly free nor clearly bound. In HSE06, r²SCAN, TASK and LAK a band edge isn't well defined."}, {"member": "F", "note": "It lowers its site's symmetry to the point group m. Another site or form lies close, and the other methods might prefer it. In HSE06, r²SCAN, TASK and LAK it has a moment. In TASK a band edge isn't well defined. In HSE06, r²SCAN and LAK other states lie between the host's edges, so the cell's own gap is narrower.", "HSE06": 0.0, "r²SCAN": 0.0, "TASK": 0.0, "LAK": 0.0}, {"member": "P", "HSE06": -1.0, "r²SCAN": -1.0, "TASK": -1.0, "LAK": -1.0}, {"member": "Cl", "note": "Another site or form lies close, and the other methods might prefer it. In TASK its carriers are neither clearly free nor clearly bound. In LAK its free carriers couldn't be counted reliably. In TASK and LAK a band edge isn't well defined.", "HSE06": 1.0, "r²SCAN": 1.0}, {"member": "As", "HSE06": -1.0, "r²SCAN": -1.0, "TASK": -1.0, "LAK": -1.0}, {"member": "Se", "HSE06": 0.0, "r²SCAN": 0.0, "TASK": 0.0, "LAK": 0.0}, {"member": "Br", "note": "In TASK its carriers are neither clearly free nor clearly bound. In TASK a band edge isn't well defined.", "HSE06": 1.0, "r²SCAN": 1.0, "LAK": 1.0}, {"member": "Sb", "note": "In TASK and LAK it has a moment. In HSE06, r²SCAN, TASK and LAK its carriers are neither clearly free nor clearly bound."}, {"member": "Te", "note": "In HSE06, r²SCAN, TASK and LAK other states lie between the host's edges, so the cell's own gap is narrower.", "HSE06": 0.0, "r²SCAN": 0.0, "TASK": 0.0, "LAK": 0.0}, {"member": "I", "note": "In HSE06 its carriers are neither clearly free nor clearly bound. In HSE06 a band edge isn't well defined.", "r²SCAN": 1.0, "TASK": 1.0, "LAK": 1.0}], "agreement": {"margin": 0.15, "all methods": {"on_each_member's_sign": {"agree": 5, "disagree": 0, "too_close_to_tell": 3}, "on_each_pair's_order": {"agree": 21, "disagree": 0, "too_close_to_tell": 6}}, "HSE06 against r²SCAN": {"on_each_member's_sign": {"agree": 4, "disagree": 0, "too_close_to_tell": 3}, "on_each_pair's_order": {"agree": 16, "disagree": 0, "too_close_to_tell": 5}, "mean_difference": 0.0, "mean_absolute_difference_as_percent_of_the_mean_size": 0.0, "mean_absolute_difference_in_changes_between_members_as_percent_of_their_mean_size": 0.0}, "LAK against r²SCAN": {"on_each_member's_sign": {"agree": 4, "disagree": 0, "too_close_to_tell": 3}, "on_each_pair's_order": {"agree": 16, "disagree": 0, "too_close_to_tell": 5}, "mean_difference": 0.0, "mean_absolute_difference_as_percent_of_the_mean_size": 0.0, "mean_absolute_difference_in_changes_between_members_as_percent_of_their_mean_size": 0.0}, "TASK against r²SCAN": {"on_each_member's_sign": {"agree": 3, "disagree": 0, "too_close_to_tell": 3}, "on_each_pair's_order": {"agree": 11, "disagree": 0, "too_close_to_tell": 4}, "mean_difference": 0.0, "mean_absolute_difference_as_percent_of_the_mean_size": 0.0, "mean_absolute_difference_in_changes_between_members_as_percent_of_their_mean_size": 0.0}}}, {"quantity": "the gap between the cell's own filled and empty bands, at the undoped lattice, in eV", "methods_and_checks": ["Plane-wave PAW calculations in VASP 6.6.1 (our patched build) of ordered supercells with the undoped lattice, on r²SCAN's structures (with rVV10 in a layered host), with no spin–orbit coupling. Our own script unfolds their bands onto the host's. It's over the k-points that were run, and counts the dopant's own bands. It's negative where they overlap, and isn't given where the carriers are clearly free or a band is partly filled."], "members": [{"member": "N", "note": "In HSE06, r²SCAN, TASK and LAK its carriers are neither clearly free nor clearly bound. In HSE06, r²SCAN, TASK and LAK a band edge isn't well defined."}, {"member": "F", "note": "It lowers its site's symmetry to the point group m. Another site or form lies close, and the other methods might prefer it. In HSE06, r²SCAN, TASK and LAK it has a moment. In TASK a band edge isn't well defined. In HSE06, r²SCAN and LAK other states lie between the host's edges, so the cell's own gap is narrower.", "HSE06": 1.112, "r²SCAN": 0.528, "TASK": 0.778, "LAK": 0.81}, {"member": "Cl", "note": "Another site or form lies close, and the other methods might prefer it. In TASK its carriers are neither clearly free nor clearly bound. In LAK its free carriers couldn't be counted reliably. In TASK and LAK a band edge isn't well defined."}, {"member": "Se", "HSE06": 1.528, "r²SCAN": 1.109, "TASK": 1.329, "LAK": 1.157}, {"member": "Br", "note": "In TASK its carriers are neither clearly free nor clearly bound. In TASK a band edge isn't well defined."}, {"member": "Sb", "note": "In TASK and LAK it has a moment. In HSE06, r²SCAN, TASK and LAK its carriers are neither clearly free nor clearly bound."}, {"member": "Te", "note": "In HSE06, r²SCAN, TASK and LAK other states lie between the host's edges, so the cell's own gap is narrower.", "HSE06": 1.378, "r²SCAN": 0.977, "TASK": 1.188, "LAK": 1.031}, {"member": "I", "note": "In HSE06 its carriers are neither clearly free nor clearly bound. In HSE06 a band edge isn't well defined."}], "agreement": {"margin": 0.01, "all methods": {"on_each_member's_sign": {"agree": 3, "disagree": 0}, "on_each_pair's_order": {"agree": 3, "disagree": 0}}, "r²SCAN against HSE06": {"on_each_member's_sign": {"agree": 3, "disagree": 0}, "on_each_pair's_order": {"agree": 3, "disagree": 0}, "mean_difference": -0.468, "mean_absolute_difference_as_percent_of_the_mean_size": 34.9, "mean_absolute_difference_in_changes_between_members_as_percent_of_their_mean_size": 44.0}, "TASK against HSE06": {"on_each_member's_sign": {"agree": 3, "disagree": 0}, "on_each_pair's_order": {"agree": 3, "disagree": 0}, "mean_difference": -0.241, "mean_absolute_difference_as_percent_of_the_mean_size": 18.0, "mean_absolute_difference_in_changes_between_members_as_percent_of_their_mean_size": 34.6}, "LAK against HSE06": {"on_each_member's_sign": {"agree": 3, "disagree": 0}, "on_each_pair's_order": {"agree": 3, "disagree": 0}, "mean_difference": -0.34, "mean_absolute_difference_as_percent_of_the_mean_size": 25.4, "mean_absolute_difference_in_changes_between_members_as_percent_of_their_mean_size": 16.6}}}, {"quantity": "the change in the gap between the host's band edges, at the undoped lattice, in eV", "methods_and_checks": ["Plane-wave PAW calculations in VASP 6.6.1 (our patched build) of ordered supercells with the undoped lattice, on r²SCAN's structures (with rVV10 in a layered host), with no spin–orbit coupling. Our own script unfolds their bands onto the host's. None of these functionals has the carriers' dynamical screening, which narrows a real doped crystal's gap, and only the hybrid has part of their exchange. The gap's narrowing by carriers missed our check: for Si in β-Ga₂O₃ and Zn in GaAs, HSE06 gave only about 12% of that inferred from measurements, and the meta-GGAs about 5%. For 11 isovalent dopants in tetrahedral hosts and In₂O₃, HSE06's change of gap, with the lattice free, always had the measured sign, and a median error of 0.02 eV, or 18% (15 to 34% in the meta-GGAs). It missed our check on the differences between one host's dopants. The array's shape matters. For 147 dopants in two shapes of cell, scaled to one concentration, r²SCAN's change of gap differed by a median of 0.012 eV (28% of it), and for one in ten by over 0.04 eV, or more than its own size. The edges are the host's own, at Γ and at 0.53 of the way from Γ to K, and each is the mean of any states that the dopant splits, at one k-point of the cell. Its own states, a split-off one or another valley may lie further into the gap."], "members": [{"member": "N", "note": "In HSE06, r²SCAN, TASK and LAK its carriers are neither clearly free nor clearly bound. In HSE06, r²SCAN, TASK and LAK a band edge isn't well defined."}, {"member": "F", "note": "It lowers its site's symmetry to the point group m. Another site or form lies close, and the other methods might prefer it. In HSE06, r²SCAN, TASK and LAK it has a moment. In TASK a band edge isn't well defined. In HSE06, r²SCAN and LAK other states lie between the host's edges, so the cell's own gap is narrower.", "HSE06": 0.038, "r²SCAN": 0.018, "LAK": 0.029}, {"member": "P", "HSE06": -0.304, "r²SCAN": -0.211, "TASK": -0.255, "LAK": -0.222}, {"member": "Cl", "note": "Another site or form lies close, and the other methods might prefer it. In TASK its carriers are neither clearly free nor clearly bound. In LAK its free carriers couldn't be counted reliably. In TASK and LAK a band edge isn't well defined.", "HSE06": -0.238, "r²SCAN": -0.147}, {"member": "As", "HSE06": -0.25, "r²SCAN": -0.151, "TASK": -0.188, "LAK": -0.165}, {"member": "Se", "HSE06": -0.033, "r²SCAN": -0.026, "TASK": -0.03, "LAK": -0.022}, {"member": "Br", "note": "In TASK its carriers are neither clearly free nor clearly bound. In TASK a band edge isn't well defined.", "HSE06": -0.292, "r²SCAN": -0.198, "LAK": -0.187}, {"member": "Sb", "note": "In TASK and LAK it has a moment. In HSE06, r²SCAN, TASK and LAK its carriers are neither clearly free nor clearly bound.", "HSE06": -0.243, "r²SCAN": -0.16, "TASK": -0.202, "LAK": -0.177}, {"member": "Te", "note": "In HSE06, r²SCAN, TASK and LAK other states lie between the host's edges, so the cell's own gap is narrower.", "HSE06": -0.132, "r²SCAN": -0.11, "TASK": -0.129, "LAK": -0.106}, {"member": "I", "note": "In HSE06 its carriers are neither clearly free nor clearly bound. In HSE06 a band edge isn't well defined.", "r²SCAN": -0.261, "TASK": -0.28, "LAK": -0.242}], "agreement": {"margin": 0.01, "all methods": {"on_each_member's_sign": {"agree": 9, "disagree": 0}, "on_each_pair's_order": {"agree": 31, "disagree": 0, "too_close_to_tell": 4}}, "HSE06 against r²SCAN": {"on_each_member's_sign": {"agree": 8, "disagree": 0}, "on_each_pair's_order": {"agree": 25, "disagree": 0, "too_close_to_tell": 3}, "mean_difference": -0.0586, "mean_absolute_difference_as_percent_of_the_mean_size": 49.9, "mean_absolute_difference_in_changes_between_members_as_percent_of_their_mean_size": 56.9}, "LAK against r²SCAN": {"on_each_member's_sign": {"agree": 8, "disagree": 0}, "on_each_pair's_order": {"agree": 26, "disagree": 0, "too_close_to_tell": 2}, "mean_difference": 0.000875, "mean_absolute_difference_as_percent_of_the_mean_size": 8.0, "mean_absolute_difference_in_changes_between_members_as_percent_of_their_mean_size": 14.1}, "TASK against r²SCAN": {"on_each_member's_sign": {"agree": 6, "disagree": 0}, "on_each_pair's_order": {"agree": 14, "disagree": 0, "too_close_to_tell": 1}, "mean_difference": -0.0275, "mean_absolute_difference_as_percent_of_the_mean_size": 18.0, "mean_absolute_difference_in_changes_between_members_as_percent_of_their_mean_size": 19.3}}}, {"quantity": "the change in the gap once the lattice is free, in eV", "methods_and_checks": ["Plane-wave PAW calculations in VASP 6.6.1 (our patched build) of ordered supercells with the undoped lattice, on r²SCAN's structures (with rVV10 in a layered host), with no spin–orbit coupling. Our own script unfolds their bands onto the host's. None of these functionals has the carriers' dynamical screening, which narrows a real doped crystal's gap, and only the hybrid has part of their exchange. The gap's narrowing by carriers missed our check: for Si in β-Ga₂O₃ and Zn in GaAs, HSE06 gave only about 12% of that inferred from measurements, and the meta-GGAs about 5%. For 11 isovalent dopants in tetrahedral hosts and In₂O₃, HSE06's change of gap, with the lattice free, always had the measured sign, and a median error of 0.02 eV, or 18% (15 to 34% in the meta-GGAs). It missed our check on the differences between one host's dopants. The array's shape matters. For 147 dopants in two shapes of cell, scaled to one concentration, r²SCAN's change of gap differed by a median of 0.012 eV (28% of it), and for one in ten by over 0.04 eV, or more than its own size. The edges are the host's own, at Γ and at 0.53 of the way from Γ to K, and each is the mean of any states that the dopant splits, at one k-point of the cell. Its own states, a split-off one or another valley may lie further into the gap. To that is added the undoped host's change of gap, in r²SCAN+rVV10, under the strain that would free the doped cell."], "members": [{"member": "N", "note": "In HSE06, r²SCAN, TASK and LAK its carriers are neither clearly free nor clearly bound. In HSE06, r²SCAN, TASK and LAK a band edge isn't well defined."}, {"member": "F", "note": "It lowers its site's symmetry to the point group m. Another site or form lies close, and the other methods might prefer it. In HSE06, r²SCAN, TASK and LAK it has a moment. In TASK a band edge isn't well defined. In HSE06, r²SCAN and LAK other states lie between the host's edges, so the cell's own gap is narrower.", "HSE06": 0.026, "r²SCAN": 0.006, "LAK": 0.017}, {"member": "P", "HSE06": -0.392, "r²SCAN": -0.299, "TASK": -0.343, "LAK": -0.31}, {"member": "Cl", "note": "Another site or form lies close, and the other methods might prefer it. In TASK its carriers are neither clearly free nor clearly bound. In LAK its free carriers couldn't be counted reliably. In TASK and LAK a band edge isn't well defined.", "HSE06": -0.236, "r²SCAN": -0.145}, {"member": "As", "HSE06": -0.305, "r²SCAN": -0.207, "TASK": -0.243, "LAK": -0.22}, {"member": "Se", "HSE06": -0.008, "r²SCAN": -0.001, "TASK": -0.005, "LAK": 0.003}, {"member": "Br", "note": "In TASK its carriers are neither clearly free nor clearly bound. In TASK a band edge isn't well defined.", "HSE06": -0.248, "r²SCAN": -0.154, "LAK": -0.144}, {"member": "Sb", "note": "In TASK and LAK it has a moment. In HSE06, r²SCAN, TASK and LAK its carriers are neither clearly free nor clearly bound.", "HSE06": -0.141, "r²SCAN": -0.057, "TASK": -0.099, "LAK": -0.074}, {"member": "Te", "note": "In HSE06, r²SCAN, TASK and LAK other states lie between the host's edges, so the cell's own gap is narrower.", "HSE06": -0.016, "r²SCAN": 0.006, "TASK": -0.013, "LAK": 0.01}, {"member": "I", "note": "In HSE06 its carriers are neither clearly free nor clearly bound. In HSE06 a band edge isn't well defined.", "r²SCAN": -0.115, "TASK": -0.134, "LAK": -0.096}], "agreement": {"margin": 0.01, "all methods": {"on_each_member's_sign": {"agree": 6, "disagree": 0, "too_close_to_tell": 3}, "on_each_pair's_order": {"agree": 31, "disagree": 0, "too_close_to_tell": 4}}, "HSE06 against r²SCAN": {"on_each_member's_sign": {"agree": 5, "disagree": 0, "too_close_to_tell": 3}, "on_each_pair's_order": {"agree": 24, "disagree": 0, "too_close_to_tell": 4}, "mean_difference": -0.0586, "mean_absolute_difference_as_percent_of_the_mean_size": 58.2, "mean_absolute_difference_in_changes_between_members_as_percent_of_their_mean_size": 39.5}, "LAK against r²SCAN": {"on_each_member's_sign": {"agree": 5, "disagree": 0, "too_close_to_tell": 3}, "on_each_pair's_order": {"agree": 25, "disagree": 0, "too_close_to_tell": 3}, "mean_difference": 0.000875, "mean_absolute_difference_as_percent_of_the_mean_size": 10.5, "mean_absolute_difference_in_changes_between_members_as_percent_of_their_mean_size": 11.7}, "TASK against r²SCAN": {"on_each_member's_sign": {"agree": 4, "disagree": 0, "too_close_to_tell": 2}, "on_each_pair's_order": {"agree": 14, "disagree": 0, "too_close_to_tell": 1}, "mean_difference": -0.0273, "mean_absolute_difference_as_percent_of_the_mean_size": 23.9, "mean_absolute_difference_in_changes_between_members_as_percent_of_their_mean_size": 13.0}}}, {"quantity": "the lattice's mean linear strain over the dopants' density, in Å³", "methods_and_checks": [{"for": ["N", "F", "P", "As", "Se", "Sb", "Te"], "about": "r²SCAN+rVV10 in VASP 6.6.1 (our patched build): the stress of an ordered supercell, relaxed at the undoped lattice, over the host's stiffness. Against measured lattices, for 17 dopants in Si, Ge, diamond, GaAs, GaSb and two oxides, the median error in the strain over the dopants' density was 0.25 Å³, or 9%, with every sign right, which passed our check. In those oxides, Nb's in SrTiO₃ was 1% too large, and Sn's in In₂O₃ 37% too small. It has no layered host."}, {"for": ["Cl", "Br", "I"], "about": "r²SCAN+rVV10 in VASP 6.6.1 (our patched build): the stress of an ordered supercell, relaxed at the undoped lattice, over the host's stiffness. Against measured lattices, for 17 dopants in Si, Ge, diamond, GaAs, GaSb and two oxides, the median error in the strain over the dopants' density was 0.25 Å³, or 9%, with every sign right, which passed our check. In those oxides, Nb's in SrTiO₃ was 1% too large, and Sn's in In₂O₃ 37% too small. It has no layered host. "}], "members": [{"member": "N", "note": "In HSE06, r²SCAN, TASK and LAK its carriers are neither clearly free nor clearly bound. In HSE06, r²SCAN, TASK and LAK a band edge isn't well defined.", "r²SCAN+rVV10": -1.67}, {"member": "F", "note": "It lowers its site's symmetry to the point group m. Another site or form lies close, and the other methods might prefer it. In HSE06, r²SCAN, TASK and LAK it has a moment. In TASK a band edge isn't well defined. In HSE06, r²SCAN and LAK other states lie between the host's edges, so the cell's own gap is narrower.", "r²SCAN+rVV10": -1.2}, {"member": "P", "r²SCAN+rVV10": -1.13}, {"member": "Cl", "note": "Another site or form lies close, and the other methods might prefer it. In TASK its carriers are neither clearly free nor clearly bound. In LAK its free carriers couldn't be counted reliably. In TASK and LAK a band edge isn't well defined.", "r²SCAN+rVV10": -0.1}, {"member": "As", "r²SCAN+rVV10": 0.02}, {"member": "Se", "r²SCAN+rVV10": 1.44}, {"member": "Br", "note": "In TASK its carriers are neither clearly free nor clearly bound. In TASK a band edge isn't well defined.", "r²SCAN+rVV10": 1.58}, {"member": "Sb", "note": "In TASK and LAK it has a moment. In HSE06, r²SCAN, TASK and LAK its carriers are neither clearly free nor clearly bound.", "r²SCAN+rVV10": 4.33}, {"member": "Te", "note": "In HSE06, r²SCAN, TASK and LAK other states lie between the host's edges, so the cell's own gap is narrower.", "r²SCAN+rVV10": 5.01}, {"member": "I", "note": "In HSE06 its carriers are neither clearly free nor clearly bound. In HSE06 a band edge isn't well defined.", "r²SCAN+rVV10": 5.32}]}, {"quantity": "the strain across c over the dopants' density, in Å³", "methods_and_checks": [{"for": ["N", "F", "P", "As", "Se", "Sb", "Te"], "about": "r²SCAN+rVV10 in VASP 6.6.1 (our patched build): the stress of an ordered supercell, relaxed at the undoped lattice, over the host's stiffness. Against measured lattices, for 17 dopants in Si, Ge, diamond, GaAs, GaSb and two oxides, the median error in the strain over the dopants' density was 0.25 Å³, or 9%, with every sign right, which passed our check. In those oxides, Nb's in SrTiO₃ was 1% too large, and Sn's in In₂O₃ 37% too small. It has no layered host."}, {"for": ["Cl", "Br", "I"], "about": "r²SCAN+rVV10 in VASP 6.6.1 (our patched build): the stress of an ordered supercell, relaxed at the undoped lattice, over the host's stiffness. Against measured lattices, for 17 dopants in Si, Ge, diamond, GaAs, GaSb and two oxides, the median error in the strain over the dopants' density was 0.25 Å³, or 9%, with every sign right, which passed our check. In those oxides, Nb's in SrTiO₃ was 1% too large, and Sn's in In₂O₃ 37% too small. It has no layered host. "}], "members": [{"member": "N", "note": "In HSE06, r²SCAN, TASK and LAK its carriers are neither clearly free nor clearly bound. In HSE06, r²SCAN, TASK and LAK a band edge isn't well defined.", "r²SCAN+rVV10": -1.66}, {"member": "F", "note": "It lowers its site's symmetry to the point group m. Another site or form lies close, and the other methods might prefer it. In HSE06, r²SCAN, TASK and LAK it has a moment. In TASK a band edge isn't well defined. In HSE06, r²SCAN and LAK other states lie between the host's edges, so the cell's own gap is narrower.", "r²SCAN+rVV10": -1.16}, {"member": "P", "r²SCAN+rVV10": 1.78}, {"member": "Cl", "note": "Another site or form lies close, and the other methods might prefer it. In TASK its carriers are neither clearly free nor clearly bound. In LAK its free carriers couldn't be counted reliably. In TASK and LAK a band edge isn't well defined.", "r²SCAN+rVV10": -0.21}, {"member": "As", "r²SCAN+rVV10": 2.08}, {"member": "Se", "r²SCAN+rVV10": 1.0}, {"member": "Br", "note": "In TASK its carriers are neither clearly free nor clearly bound. In TASK a band edge isn't well defined.", "r²SCAN+rVV10": 0.5}, {"member": "Sb", "note": "In TASK and LAK it has a moment. In HSE06, r²SCAN, TASK and LAK its carriers are neither clearly free nor clearly bound.", "r²SCAN+rVV10": 1.98}, {"member": "Te", "note": "In HSE06, r²SCAN, TASK and LAK other states lie between the host's edges, so the cell's own gap is narrower.", "r²SCAN+rVV10": 2.39}, {"member": "I", "note": "In HSE06 its carriers are neither clearly free nor clearly bound. In HSE06 a band edge isn't well defined.", "r²SCAN+rVV10": 1.68}]}, {"quantity": "the strain along c over the dopants' density, in Å³", "methods_and_checks": [{"for": ["N", "F", "P", "As", "Se", "Sb", "Te"], "about": "r²SCAN+rVV10 in VASP 6.6.1 (our patched build): the stress of an ordered supercell, relaxed at the undoped lattice, over the host's stiffness. Against measured lattices, for 17 dopants in Si, Ge, diamond, GaAs, GaSb and two oxides, the median error in the strain over the dopants' density was 0.25 Å³, or 9%, with every sign right, which passed our check. In those oxides, Nb's in SrTiO₃ was 1% too large, and Sn's in In₂O₃ 37% too small. It has no layered host."}, {"for": ["Cl", "Br", "I"], "about": "r²SCAN+rVV10 in VASP 6.6.1 (our patched build): the stress of an ordered supercell, relaxed at the undoped lattice, over the host's stiffness. Against measured lattices, for 17 dopants in Si, Ge, diamond, GaAs, GaSb and two oxides, the median error in the strain over the dopants' density was 0.25 Å³, or 9%, with every sign right, which passed our check. In those oxides, Nb's in SrTiO₃ was 1% too large, and Sn's in In₂O₃ 37% too small. It has no layered host. "}], "members": [{"member": "N", "note": "In HSE06, r²SCAN, TASK and LAK its carriers are neither clearly free nor clearly bound. In HSE06, r²SCAN, TASK and LAK a band edge isn't well defined.", "r²SCAN+rVV10": -1.71}, {"member": "F", "note": "It lowers its site's symmetry to the point group m. Another site or form lies close, and the other methods might prefer it. In HSE06, r²SCAN, TASK and LAK it has a moment. In TASK a band edge isn't well defined. In HSE06, r²SCAN and LAK other states lie between the host's edges, so the cell's own gap is narrower.", "r²SCAN+rVV10": -1.28}, {"member": "P", "r²SCAN+rVV10": -6.95}, {"member": "Cl", "note": "Another site or form lies close, and the other methods might prefer it. In TASK its carriers are neither clearly free nor clearly bound. In LAK its free carriers couldn't be counted reliably. In TASK and LAK a band edge isn't well defined.", "r²SCAN+rVV10": 0.1}, {"member": "As", "r²SCAN+rVV10": -4.11}, {"member": "Se", "r²SCAN+rVV10": 2.31}, {"member": "Br", "note": "In TASK its carriers are neither clearly free nor clearly bound. In TASK a band edge isn't well defined.", "r²SCAN+rVV10": 3.75}, {"member": "Sb", "note": "In TASK and LAK it has a moment. In HSE06, r²SCAN, TASK and LAK its carriers are neither clearly free nor clearly bound.", "r²SCAN+rVV10": 9.04}, {"member": "Te", "note": "In HSE06, r²SCAN, TASK and LAK other states lie between the host's edges, so the cell's own gap is narrower.", "r²SCAN+rVV10": 10.25}, {"member": "I", "note": "In HSE06 its carriers are neither clearly free nor clearly bound. In HSE06 a band edge isn't well defined.", "r²SCAN+rVV10": 12.58}]}, {"quantity": "the scattering potential for electrons, in eV Å³", "methods_and_checks": ["Plane-wave PAW calculations in VASP 6.6.1 (our patched build) of ordered supercells with the undoped lattice, on r²SCAN's structures (with rVV10 in a layered host), with no spin–orbit coupling. Our own script unfolds their bands onto the host's. The array folds host states near the conduction edge onto each other, and the dopant's self-consistent potential mixes them. The scattering potential is the root-mean-square matrix element between those that first become nearly level, about 0.01 eV from the edge and 1.14 Å⁻¹ apart, times the cell's volume. Where a second band is nearly level at the same wavevector, the mean includes the element with it too, which may be zero by symmetry. In the Born approximation the rate of scattering between them goes as its square. It isn't a mobility, and says nothing of scattering between other states. It's left out where the dopant mixes them strongly with further levels. It hasn't been checked against measurements."], "members": [{"member": "Se", "HSE06": 5.0, "r²SCAN": 5.0, "TASK": 5.0, "LAK": 4.0}, {"member": "Br", "note": "In TASK its carriers are neither clearly free nor clearly bound. In TASK a band edge isn't well defined.", "HSE06": 58.0, "r²SCAN": 44.0, "LAK": 44.0}, {"member": "Te", "note": "In HSE06, r²SCAN, TASK and LAK other states lie between the host's edges, so the cell's own gap is narrower.", "HSE06": 19.0, "r²SCAN": 17.0, "TASK": 14.0, "LAK": 15.0}, {"member": "I", "note": "In HSE06 its carriers are neither clearly free nor clearly bound. In HSE06 a band edge isn't well defined.", "r²SCAN": 51.0, "TASK": 55.0, "LAK": 50.0}], "agreement": {"margin": 10.0, "all methods": {"on_each_member's_sign": {"agree": 3, "disagree": 0, "too_close_to_tell": 1}, "on_each_pair's_order": {"agree": 4, "disagree": 0, "too_close_to_tell": 2}}, "LAK against r²SCAN": {"on_each_member's_sign": {"agree": 3, "disagree": 0, "too_close_to_tell": 1}, "on_each_pair's_order": {"agree": 5, "disagree": 0, "too_close_to_tell": 1}, "mean_difference": -1.0, "mean_absolute_difference_as_percent_of_the_mean_size": 3.4, "mean_absolute_difference_in_changes_between_members_as_percent_of_their_mean_size": 3.6}, "HSE06 against r²SCAN": {"on_each_member's_sign": {"agree": 2, "disagree": 0, "too_close_to_tell": 1}, "on_each_pair's_order": {"agree": 3, "disagree": 0}, "mean_difference": 5.33, "mean_absolute_difference_as_percent_of_the_mean_size": 24.2, "mean_absolute_difference_in_changes_between_members_as_percent_of_their_mean_size": 35.9}, "TASK against r²SCAN": {"on_each_member's_sign": {"agree": 2, "disagree": 0, "too_close_to_tell": 1}, "on_each_pair's_order": {"agree": 2, "disagree": 0, "too_close_to_tell": 1}, "mean_difference": 0.333, "mean_absolute_difference_as_percent_of_the_mean_size": 9.6, "mean_absolute_difference_in_changes_between_members_as_percent_of_their_mean_size": 15.2}}}]}